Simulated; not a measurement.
{"formula": "Y5IrIn4", "space_group": "P4/mmm", "property": "a calculation that gave no result", "of": {"calculation": "the spins' linear response", "settings": {"transition": "Curie", "functional": "r2SCAN"}}, "method": {"name": "the spins' linear response, for the crystal as relaxed in r²SCAN", "program": "dft"}, "caution": "The crystal's structure or ground state is in some doubt; see the notes after the results.", "structure": {"cell": {"a": 3.463, "c": 21.005}, "sites": [["Y", "1a", 0, 0, 0], ["Y", "2g", 0, 0, 0.209], ["Y", "2g", 0, 0, 0.4208], ["Ir", "1d", 0.5, 0.5, 0.5], ["In", "2h", 0.5, 0.5, 0.1043], ["In", "2h", 0.5, 0.5, 0.3117]], "relaxed_in": "r²SCAN", "starting_structure": "a calculated one from the Alexandria database"}, "ground_state": {"method": "r²SCAN", "program": "dft", "energy_above_hull_meV_per_atom": 34, "magnetic_order": "ferrimagnetic", "kind_of_order_is_decided_in_this_method": false}, "notes_on_the_results": {"notes": ["The calculation in r²SCAN gave no ordering temperature. The response couldn't be completed, as happens where a moment dies on the finer mesh or the state is unstable, so there are no values.", "The remaining notes are on the crystal's structure and ground state.", "The magnetic order is undecided, since the lowest states are too close to rank with confidence. DFT often gives a metal weak moments that the real one lacks, so this one's may not be real."]}, "run_times": {"this_calculation": ["r²SCAN single point (10 atoms, 64 k-points, spin-polarised, light settings): 18 s on 4 vCPUs (AMD EPYC).", "r²SCAN single point with exchange couplings, stopped by an error (10 atoms, 400 k-points, spin-polarised): 3.2 min on 16 vCPUs (AMD EPYC).", "Together these used 53 vCPU-minutes."]}}